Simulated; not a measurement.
{"fragment": "SiCl2N(CH3)2", "formula": "SiC2H6NCl2", "face": "MnP-type RhSi(011)", "about": "Part of a network of reactions for the thermal atomic layer deposition of RhSi on itself. The slab was cut from the crystal at rev-vdW-DF2's lattice (a = 5.570, b = 3.107, c = 6.393 Å), and is 7.0 Å thick, with its lowest 50% of atoms held and Si outermost. In rev-vdW-DF2 it had the lowest surface energy of 38 endings of 9 low-index faces that aren't polar, each in its smallest cell, at chemical potentials midway between those of the film's equilibria with its two neighbouring solids. In rev-vdW-DF2's tests of this slab with Cl, CO and an adatom, a finer k-mesh than the energies' moved an energy of adsorption by up to 0.02 eV (1.2%), and more held layers by 0.05 eV (3.8%), where the percentages are of those energies' mean size. The film is taken to be this form of the crystal, though it may grow in another, or be amorphous.", "method": "Plane-wave PAW DFT. rev-vdW-DF2 made the structures and vibrations, from starts that learned potentials proposed, and r²SCAN+rVV10, optB88-vdW and RPBE are single points on those structures. optB88-vdW is close kin to rev-vdW-DF2, so their agreement shows little, and RPBE has no dispersion, so it binds large fragments too weakly. A star marks what is adsorbed. Each fragment is alone in its cell on a clean face, where a film that grows is crowded and rough. Energies are electronic, with no zero-point energy unless they say so. The slab is Rh48Si48, with its lowest 48 atoms held, in a cell of 1.58 nm² by 25 Å, with a dipole correction. Its k-mesh is 2×2 shifted for structures and 2×2 shifted for energies, which are extrapolated from a Gaussian smearing of 0.2 eV. Each energy had a search for lower electronic states. rev-vdW-DF2's also tested for a magnet, and the other methods have spin only where it found one. Free molecules and solids were relaxed in rev-vdW-DF2 too, in cells and meshes of their own, and each method has one cutoff for them and the slab. Atoms count as bonded within 1.22 times the sum of their covalent radii plus 0.1 Å, and hollows of different stacking aren't told apart. Wavenumbers are with the slab held still, so by the reduced mass the stretch of a bond to one of its atoms is too low, by up to about half where that atom is much the lighter.", "search": "The learned potential PET-MAD relaxed 112 starts, which were made by docking it at random sites. It then tried 96 changes to the lowest. Another learned potential relaxed 144 more starts. DFT relaxed 5 of the proposed structures.", "known_errors": ["Against 9 binding energies of H, O and small molecules on Ru, Rh and Ir, derived from measurements, the mean absolute error was 0.33 eV (29% of the mean size) in rev-vdW-DF2, 0.49 (43%) in r²SCAN+rVV10, 0.33 (29%) in optB88-vdW and 0.29 (25%) in RPBE. In rev-vdW-DF2, all of them were too strong. RPBE's error is mostly that of NH₃ and two alkanes, which it binds too weakly or not at all. In rev-vdW-DF2, 7 differences between them of over 0.2 eV (0.61 on average) were 25% off, and 100% had the right sign. So rev-vdW-DF2 missed our pass mark (0.2 eV and 25%, with differences under 50% off and 85% right in sign). Trends between faces are barely tested. No measured case had a halogen, a precursor or a large ligand, or was on Mo or a compound.", "A random 75 early fragments were searched again, about three times as hard and from another seed. In rev-vdW-DF2 that found a state over 0.1 eV lower (3% of a mean formation energy) in 6 of them, by at most 0.8 eV. The larger ones among them had had about 50 to 65 starts on PET-MAD, where later ones have 112."], "first_starts_that_became_something_else_on_PET-MAD": {"SiClN(CH3)2* + Cl*": 12}, "formation_energy_eV": {"reaction": "2 CH4(g) + NH3(g) + SiH4(g) + 2 HCl(g) → SiCl2N(CH3)2* + 5.5 H2(g)", "rev-vdW-DF2": -2.37, "r²SCAN+rVV10": -2.43, "optB88-vdW": -2.45, "RPBE": -0.2, "range": "2.25 eV, 121% of their mean size (0.08 eV without RPBE)", "signs": "agree"}, "in_rev-vdW-DF2": {"bonded": "N to 1 Si; Si to 1 Rh and 1 Si", "bonds_to_the_slab_Å": {"N5–Si(s)": [1.95], "Si10–Rh(s)": [2.29], "Si10–Si(s)": [2.76]}, "own_bonds_Å": {"C1–N5": 1.49, "N5–C6": 1.49, "N5–Si10": 1.91, "Si10–Cl11": 2.11, "Si10–Cl12": 2.1}, "bader_charge_e": -0.09, "bader_charges_e": {"C1": 0.28, "N5": -1.51, "C6": 0.27, "Si10": 2.12, "Cl11": -0.73, "Cl12": -0.73}, "work_function_eV": {"clean": 4.84, "with_it": 4.39}, "d_band_centre_of_the_bonded_atoms_when_clean_eV": -2.05, "largest_move_of_a_slab_atom_Å": 0.19, "poses_and_their_eV_above_it_on_the_structures_mesh": [["N to 1 Si; Si to 1 Rh and 1 Si", 0.0], ["N to 1 Si; Si to 1 Rh and 1 Si", 0.06], ["N to 1 Si; Si to 2 Rh", 0.19], ["N to 1 Si; Si to 1 Rh and 1 Si", 0.2]], "structure_Å": "C1 0.00 0.00 2.66; H2 0.08 -1.10 2.65; H3 -0.89 0.30 2.09; H4 -0.09 0.36 3.69; N5 1.23 0.56 2.03; C6 2.42 0.06 2.76; H7 2.43 -1.04 2.71; H8 2.39 0.40 3.81; H9 3.34 0.44 2.29; Si10 1.22 2.44 1.63; Cl11 2.68 3.22 2.94; Cl12 -0.52 3.09 2.61; Si(s) 1.42 0.13 0.13; Rh(s) 1.66 2.46 -0.61"}, "run_times": ["a search for a fragment's poses with the learned potential PET-MAD (108 atoms): 544 s on 16 vCPUs (AMD EPYC).", "relaxations with a learned potential, and not DFT (108 atoms): 21 s on one shared H100.", "rev-vdW-DF2 relaxation of a slab, 6 runs (96 to 108 atoms): 34 to 466 s each on 16 vCPUs (AMD EPYC, Intel Xeon).", "rev-vdW-DF2 single point on a slab, with a search for lower electronic states, 3 runs (96 to 108 atoms): 30 to 232 s each on 16 vCPUs (AMD EPYC).", "r²SCAN+rVV10 single point on a slab, with a search for lower electronic states, 2 runs (96 to 108 atoms): 138 to 141 s each on 16 vCPUs (AMD EPYC).", "optB88-vdW single point on a slab, with a search for lower electronic states, 2 runs (96 to 108 atoms): 26 to 102 s each on 16 vCPUs (AMD EPYC, Intel Xeon).", "RPBE single point on a slab, with a search for lower electronic states, 2 runs (96 to 108 atoms): 19 to 50 s each on 16 vCPUs (AMD EPYC, Intel Xeon).", "rev-vdW-DF2 force constants of an adsorbate by finite differences in the DFT code, 2 runs (108 atoms): 883 to 896 s each on 16 vCPUs (AMD EPYC)."]}